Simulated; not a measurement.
{"formula": "TcBe22", "space_group": "Fd-3m", "property": "phonon spectrum", "method": {"name": "harmonic phonons by finite displacements in r²SCAN", "program": "The DFT code for the forces and phonopy 4.13 for the interpolation, with our own scripts for the force constants and sums", "known_error": "In our tests on crystals that r²SCAN makes metals without moments, the entropy at 298 K was typically 2% from the measured one and at worst 13% too low (13 crystals), the highest optical frequency at Γ, without any longitudinal shift, typically 4% and at worst 14% (14), and the zone's boundary wasn't tested."}, "notes": ["The force constants are from frozen waves at 3 distinct wavevectors, on a superlattice that is at least 16 Å across.", "The electrons are smeared by 0.15 eV, which weakens any anomaly that comes from the Fermi surface.", "The sums over the modes are given whether or not the crystal survives to each temperature, and leave out anharmonicity, thermal expansion and the electrons' part.", "The k-points can move a metal's low modes far: in our tests a denser mesh raised one by half in one metal, and made a large imaginary one real in another.", "An instability that the Fermi surface causes between the calculated wavevectors could be missed, as could a weak one to a uniform strain.", "The Debye temperature is that of a Debye spectrum with the same mean frequency, and can lie far from the usual one, which rests on the sound waves.", "The dispersion's lines are in the reciprocal axes of the conventional cell, and run from Γ up to the wave that doubles the primitive cell. A point with * is interpolated, which is least sure for the lowest branches, and can make a real mode imaginary. Only the lowest and the highest modes are listed, and … stands for the rest."], "structure": {"origin_choice": 2, "cell": {"a": 11.486}, "sites": [["Tc", "8a", 0.125, 0.125, 0.125], ["Be", "16c", 0, 0, 0], ["Be", "16d", 0.5, 0.5, 0.5], ["Be", "48f", 0.4897, 0.125, 0.125], ["Be", "96g", 0.0595, 0.0595, 0.3246]], "relaxed_in": "r²SCAN", "starting_structure": "a calculated one from the Open Quantum Materials Database"}, "values": {"has_imaginary_modes": false, "highest_frequency_cm-1": 919, "optical_frequencies_at_gamma_cm-1": [208, 210, 210, 210, 250, 250, 250, 254, 254, 254, 274, 274, 274, 289, 289, 289, 318, 318, 337, 337, 337, 348, 348, 348, 348, 348, 354, 354, 354, 362, 362, 362, 376, 376, 394, 394, 394, 398, 398, 398, 411, 411, 411, 413, 413, 427, 427, 427, 435, 457, 457, 459, 459, 459, 464, 464, 464, 473, 473, 473, 492, 495, 495, 495, 496, 496, 496, 510, 510, 510, 515, 515, 515, 515, 515, 515, 521, 521, 521, 548, 548, 558, 558, 559, 559, 559, 564, 564, 564, 571, 576, 581, 581, 581, 596, 596, 596, 604, 604, 604, 614, 614, 618, 618, 627, 627, 628, 628, 628, 646, 646, 646, 646, 654, 654, 654, 666, 672, 672, 672, 710, 710, 710, 713, 728, 728, 728, 745, 759, 802, 802, 802, 919, 919, 919], "frequencies_at_zone_boundary_cm-1": {"L": [159, 159, 178, 178, 197, 199, 208, 230, 230, 250, 268, 271, 271, 287, 290, 290, 296, 296, 298, 298, 312, 312, 314, 328, 328, 332, 335, 335, 347, 352, 352, 359, 364, 364, 375, 375, 375, 383, 386, 386, 391, 404, 406, 406, 409, 422, 422, 438, 438, 439, 439, 439, 448, 448, 448, 449, 449, 453, 457, 457, 464, 464, 486, 486, 490, 491, 492, 496, 496, 500, 500, 502, 508, 513, 513, 514, 518, 518, 521, 532, 540, 540, 542, 542, 545, 546, 547, 547, 549, 549, 549, 570, 575, 575, 576, 576, 580, 580, 584, 602, 602, 606, 611, 611, 613, 619, 619, 632, 632, 634, 637, 637, 646, 650, 655, 655, 659, 672, 678, 678, 680, 680, 681, 697, 712, 712, 716, 722, 731, 756, 756, 766, 766, 801, 838, 882, 914, 914], "X": [179, 179, 185, 185, 201, 201, 234, 234, 243, 243, 268, 268, 279, 279, 284, 284, 288, 288, 311, 311, 318, 318, 328, 328, 337, 337, 338, 338, 340, 340, 345, 345, 362, 362, 364, 364, 369, 369, 389, 389, 398, 398, 410, 410, 417, 417, 426, 426, 427, 427, 430, 430, 433, 433, 461, 461, 465, 465, 473, 473, 481, 481, 486, 486, 486, 486, 487, 487, 492, 492, 506, 506, 509, 509, 510, 510, 521, 521, 525, 525, 528, 528, 538, 538, 542, 542, 543, 543, 550, 550, 565, 565, 578, 578, 581, 581, 595, 595, 596, 596, 597, 597, 604, 604, 607, 607, 613, 613, 624, 624, 640, 640, 647, 647, 662, 662, 678, 678, 686, 686, 690, 690, 697, 697, 697, 697, 716, 716, 753, 753, 763, 763, 779, 779, 863, 863, 908, 908]}, "dispersion_cm-1": {"(ζ, 0, 0)": {"ζ = 0": [0, 0, 0, 208, 210, 210, 210, 250, 250, 250, 254, 254, 254, 274, 274, 274, 289, 289, 289, 318, 318, 337, 337, 337, 348, 348, 348, 348, 348, 354, 354, 354, 362, 362, 362, 376, 376, 394, 394, 394, "…", 728, 728, 728, 745, 759, 802, 802, 802, 919, 919, 919], "ζ = 1/2*": [110, 110, 148, 206, 206, 209, 210, 246, 246, 253, 262, 263, 263, 265, 279, 279, 293, 293, 294, 306, 316, "…", 789, 795, 795, 803, 905, 914, 914], "ζ = 1": [179, 179, 185, 185, 201, 201, 234, 234, 243, 243, 268, 268, 279, 279, 284, 284, 288, 288, 311, 311, 318, 318, 328, 328, 337, 337, 338, 338, 340, 340, "…", 753, 753, 763, 763, 779, 779, 863, 863, 908, 908]}, "(ζ, ζ, 0)": {"ζ = 0": [0, 0, 0, 208, 210, 210, 210, 250, 250, 250, 254, 254, 254, 274, 274, 274, 289, 289, 289, 318, 318, 337, 337, 337, 348, 348, 348, 348, 348, 354, 354, 354, 362, 362, 362, 376, 376, 394, 394, 394, "…", 728, 728, 728, 745, 759, 802, 802, 802, 919, 919, 919], "ζ = 1/2*": [141, 146, 183, 199, 204, 205, 208, 230, 247, 248, 258, 258, 271, 279, 281, "…", 794, 829, 891, 910, 914], "ζ = 1": [179, 179, 185, 185, 201, 201, 234, 234, 243, 243, 268, 268, 279, 279, 284, 284, 288, 288, 311, 311, 318, 318, 328, 328, 337, 337, 338, 338, 340, 340, "…", 753, 753, 763, 763, 779, 779, 863, 863, 908, 908]}, "(ζ, ζ, ζ)": {"ζ = 0": [0, 0, 0, 208, 210, 210, 210, 250, 250, 250, 254, 254, 254, 274, 274, 274, 289, 289, 289, 318, 318, 337, 337, 337, 348, 348, 348, 348, 348, 354, 354, 354, 362, 362, 362, 376, 376, 394, 394, 394, "…", 728, 728, 728, 745, 759, 802, 802, 802, 919, 919, 919], "ζ = 1/4*": [94, 94, 135, 205, 205, 205, 212, 241, 241, 252, 258, 258, 269, 270, 282, 282, 291, 291, 291, 314, 314, 326, 326, "…", 792, 792, 797, 801, 906, 917, 917], "ζ = 1/2": [159, 159, 178, 178, 197, 199, 208, 230, 230, 250, 268, 271, 271, 287, 290, 290, 296, 296, 298, 298, 312, 312, 314, "…", 766, 766, 801, 838, 882, 914, 914]}}, "density_of_states": {"bin_width_cm-1": 50, "percent_of_modes": [0, 0, 1, 2, 4, 7, 9, 8, 10, 11, 13, 9, 10, 7, 5, 3, 1, 1, 2]}, "mean_frequency_cm-1": 494, "mean_frequency_by_element_cm-1": {"Tc": 215, "Be": 507}, "debye_temperature_of_the_mean_frequency_K": 948, "widest_gap_cm-1": 0, "zero_point_energy_meV_per_atom": 91.9, "vibrational_free_energy_meV_per_atom": {"50 K": 92, "100 K": 92, "200 K": 89, "298 K": 81, "600 K": 26, "1000 K": -99}, "vibrational_entropy_J_per_K_mol_atoms": {"50 K": 0.1, "100 K": 0.9, "200 K": 5.0, "298 K": 10.3, "600 K": 23.8, "1000 K": 35.6}, "isochoric_heat_capacity_J_per_K_mol_atoms": {"50 K": 0.3, "100 K": 2.6, "200 K": 10.4, "298 K": 15.8, "600 K": 22.0, "1000 K": 23.8}, "isochoric_specific_heat_at_298_K_J_per_g_K": 1.23, "mean_on_site_force_constant_N_per_m": {"Tc": 287, "Be": 150}, "rms_displacement_along_one_axis_at_298_K_Å": {"Tc": 0.047, "Be": 0.077}, "rms_displacement_along_one_axis_at_0_K_Å": {"Tc": 0.029, "Be": 0.064}}, "ground_state": {"method": "r²SCAN", "program": "dft", "energy_above_hull_meV_per_atom": 3, "magnetic_order": "none"}, "notes_on_the_results": {"notes": ["The zone's boundary is listed only where a wave doubles the cell. The softest mode there has 67% of its kinetic energy on Tc and 33% on Be, and moves the atoms mostly across the wavevector. Tc moves furthest.", "The spectrum has no gap wider than 6 cm⁻¹."]}, "run_times": {"this_property": ["r²SCAN single point, 36 runs: from 13 s (46 atoms, 6×6×6 k-mesh) to 3.7 min (92 atoms, 108 k-points) on 16 vCPUs, summing to 59 min.", "phonopy, phonon spectrum and thermal properties from given force constants (46 atoms): 3 s on 4 vCPUs (Intel Xeon).", "phonopy, phonon density of states from given force constants (46 atoms): 2 s on 4 vCPUs (Intel Xeon).", "phonopy, phonon dispersion from given force constants (46 atoms): 2 s on 4 vCPUs (Intel Xeon).", "Together these used 16 vCPU-hours."]}}